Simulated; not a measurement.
{"formula": "MgO", "space_group": "P6_3/mmc", "property": "infrared spectrum", "method": {"name": "r²SCAN, from the harmonic vibrations at Γ and the Born charges", "program": "dft", "known_error": "In our tests of r²SCAN on 200 measured infrared and Raman lines of 41 crystals, half of the frequencies were within 1.6% and nine in ten within 7%, soft ones worst, but no intensity was compared with a measurement."}, "notes": ["Only a few kinds of bond are examined in naming a mode's motion, so it may also stretch others.", "The lines are at their harmonic, transverse frequencies. Stability away from Γ wasn't calculated. Intensities are areas, averaged over directions and for a mole of the formula as it's written. A relative one has the largest as 100, and is null where symmetry forbids the line. Brackets give the direction of the field that is absorbed. Only the main shares of the kinetic energy are given.", "The remaining notes are on the crystal's structure and ground state.", "The gap in r²SCAN is typically 20 to 30% too narrow, by our tests."], "values": {"infrared_active_lines": 2, "strongest_line_cm-1": 506, "its_intensity_km_per_mol": 640, "total_intensity_km_per_mol": 1049, "highest_polar_longitudinal_frequency_cm-1": 718, "lines": [{"frequency_cm-1": 300, "symmetry": "E2g", "relative_intensity": null, "raman_active": true, "kinetic_energy": "Mg 75%, O 25%"}, {"frequency_cm-1": 382, "symmetry": "A2u (∥ c)", "relative_intensity": 64, "raman_active": false, "kinetic_energy": "O 60%, Mg 40%", "motion": "stretches Mg–O"}, {"frequency_cm-1": 417, "symmetry": "B1g", "relative_intensity": null, "raman_active": false, "kinetic_energy": "Mg 100%"}, {"frequency_cm-1": 506, "symmetry": "E1u (⊥ c)", "relative_intensity": 100, "raman_active": false, "kinetic_energy": "O 60%, Mg 40%", "motion": "stretches Mg–O"}, {"frequency_cm-1": 514, "symmetry": "E2g", "relative_intensity": null, "raman_active": true, "kinetic_energy": "O 75%, Mg 25%", "motion": "stretches Mg–O"}, {"frequency_cm-1": 553, "symmetry": "B1g", "relative_intensity": null, "raman_active": false, "kinetic_energy": "O 100%"}]}, "measured": ["Measured on MgO (cubic, Fm-3m): zone-centre LO phonon 718 cm⁻¹ (298 K).", "Measured on MgO (Fm-3m): zone-centre LO phonon 92.2 meV.", "Measured on MgO (Fm-3m): zone-centre LO phonon 728 cm⁻¹."], "structure": {"cell": {"a": 3.484, "c": 4.186}, "sites": [["Mg", "2c", "1/3", "2/3", 0.25], ["O", "2d", "1/3", "2/3", 0.75]], "relaxed_in": "r²SCAN", "starting_structure": "a calculated one from the Open Quantum Materials Database"}, "ground_state": {"method": "r²SCAN", "program": "dft", "energy_above_hull_meV_per_atom": 62, "magnetic_order": "none"}, "notes_on_the_results": {"notes": ["By symmetry, the optical modes are 2E2g, seen in Raman spectra alone; A2u + E1u, seen in infrared spectra alone; and 2B1g, seen in neither.", "The Born charges, as means over directions and each element's atoms, are 1.86 for Mg and −1.86 for O.", "The remaining notes are on the crystal's structure and ground state.", "The crystal lies 62 meV per atom above another structure of this formula, a measured one (COD 9006768) in space group Fm-3m."]}, "run_times": {"this_property": ["r²SCAN DFPT Γ-point phonons, permittivity and Born charges with their ground state (4 atoms, 294 k-points, further k-points of its own for the field's response): 13 s on 4 vCPUs (Intel Xeon)."]}}